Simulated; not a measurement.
{"formula": "K2LiIrH6", "space_group": "P-3m1", "property": "refractive index and optical absorption", "method": {"name": "r²SCAN with spin–orbit coupling, by independent particles, with the shift that would give HSE06's gap without the coupling, and without excitons, local fields or phonons", "program": "dft", "known_error": "In our tests it missed 15 measured gaps of compounds of Tl, Pb or Bi by 0.4 eV on average, mostly too low, and eight refractive indices were 4% too high."}, "notes": ["Each transition is smeared by 0.1 eV, which limits how well an onset is placed.", "If this gap lies between the filled and the empty d levels of Ir, excitations within that shell can absorb light far below it.", "The onsets share the error of HSE06's gap. In our tests on nine compounds of Pd, Pt or Ir without moments, none an oxide, fluoride or chloride, HSE06 missed the measured gap by 0.3 eV on average, either way.", "The remaining notes are on the crystal's structure and ground state.", "The gap in r²SCAN is typically 20 to 30% too narrow, by our tests.", "With spin–orbit coupling a gap in r²SCAN is usually too narrow, so it needn't be nearer the real one than the gap without."], "values": {"refractive_index_at_long_wavelengths": 1.74, "electronic_permittivity": 3.04, "refractive_index_at_589_nm": 1.78, "refractive_index_at_589_nm_by_polarisation": {"across c": 1.76, "along c": 1.81}, "birefringence_at_long_wavelengths": 0.046, "birefringence_at_589_nm": 0.053, "abbe_number": 29, "onset_of_direct_absorption_at_1_per_μm_eV": 4.77, "onset_above_band_gap_eV": 0.43, "onset_of_direct_absorption_at_10_per_μm_eV": 5.9, "direct_absorption_at_589_nm_per_μm": 0, "efficiency_of_an_ideal_solar_cell_0.5_μm_thick_by_direct_absorption_percent": 0.0}, "structure": {"cell": {"a": 5.724, "c": 4.919}, "sites": [["K", "2d", "1/3", "2/3", 0.2854], ["Li", "1a", 0, 0, 0], ["Ir", "1b", 0, 0, 0.5], ["H", "6i", 0.1381, 0.8619, 0.6984]], "relaxed_in": "r²SCAN", "starting_structure": "a calculated one from the Alexandria database"}, "ground_state": {"method": "r²SCAN", "program": "dft", "energy_above_hull_meV_per_atom": 0, "magnetic_order": "none"}, "notes_on_the_results": {"notes": ["Every transition is moved up by 0.97 eV, which without the coupling would make the least direct gap 4.69 eV, as in HSE06. The coupling narrows r²SCAN's least direct gap by 0.26 eV, to 3.46 eV, which the shift makes 4.43 eV. It narrows r²SCAN's band gap by 0.30 eV, and the same change turns the 4.63 eV in HSE06 into 4.34 eV.", "Direct absorption that is under 1 per μm, but can still matter in a thick piece, begins at the least direct gap of 4.43 eV.", "Some polarisation reaches 1 per μm at 4.58 eV, and at 5.18 eV all of them do, a spread of 0.60 eV. By axis, it is first reached at 5.18 eV across c and 4.58 eV along c.", "Up to 11 eV, the mean ε₂, smoothed by 0.1 eV, has peaks of 5.5 at 6.7 eV and 2.4 at 10.3 eV.", "Without the coupling, by the same functional and shift, absorption would reach 1 per μm at 4.93 eV, which is 0.30 eV above its band gap of 4.63 eV; the spread between polarisations would be 0.45 eV; the index at 589 nm would be 1.78; the Abbe number would be 29.4; a film's efficiency would be 0.0%."]}, "run_times": {"this_property": ["r²SCAN single point (10 atoms, 80 k-points): 4 s on 4 vCPUs (Intel Xeon).", "HSE06 single point (10 atoms, 48 k-points): 6 s on 16 vCPUs (Intel Xeon).", "r²SCAN+SOC single point with band energies (10 atoms, 80 k-points, with a search for the band edges over many further k-points): 6 s on 16 vCPUs (Intel Xeon).", "r²SCAN+SOC single point with independent-particle optics (10 atoms, 150 k-points, 18,750-point k-mesh for the optics, 116 bands): 8.2 min on 16 vCPUs (Intel Xeon).", "r²SCAN single point with independent-particle optics (10 atoms, 150 k-points, 18,750-point k-mesh for the optics, 58 bands): 22 s on 16 vCPUs (AMD EPYC).", "r²SCAN single point with independent-particle optics (10 atoms, 150 k-points, 58 bands, k·p interpolation between the k-points): 22 s on 4 vCPUs (Intel Xeon).", "Together these used 2.4 vCPU-hours."]}}